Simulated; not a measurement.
{"series": "CHC* → CH* + C* on Mo(110)", "what_changes": "the layer that covers the face", "about": "These values are gathered from the members' own records, and the series may have further members that aren't given here. A pair of members is compared in the methods that have both. The methods disagree on it if two put it in opposite orders, each by more than any stated margin, and it's otherwise too close to tell if one is within that margin. Signs are counted likewise. A percentage is null where the mean size is within the margin. Agreement between methods doesn't show that they're right.", "quantities": [{"quantity": "the top above the reactants, in eV", "methods_and_checks": ["Plane-wave PAW DFT. rev-vdW-DF2 made the structures and vibrations, from starts that learned potentials proposed, and r²SCAN+rVV10, optB88-vdW and RPBE are single points on those structures. optB88-vdW is close kin to rev-vdW-DF2, so their agreement shows little. RPBE has no dispersion, so it binds large fragments too weakly, to the slab and to each other. A star marks what is adsorbed. Energies are electronic, with no zero-point energy unless they say so. PET-MAD ran with D3 dispersion. A covered cell keeps its whole layer, and no barrier to getting through that is counted. Against 15 barriers of small molecules on Ru, Rh, Ir and NiAl, derived from measurements (three are those of functionals that match molecular beams, one of them RPBE), the mean absolute error was 0.41 eV (46% of the mean size) in rev-vdW-DF2, 0.50 (55%) in r²SCAN+rVV10, 0.35 (39%) in optB88-vdW and 0.16 (18%) in RPBE. On average rev-vdW-DF2 put the 7 from the gas 0.56 eV (77%) too low, the 5 splittings on the surface 0.29 eV (31%) too low and the 3 recombinations 0.28 eV (22%) too high. In rev-vdW-DF2, 29 differences between them of over 0.2 eV (0.87 on average) were 58% off, and 86% had the right sign. So rev-vdW-DF2 missed our pass mark (0.2 eV and 25%, with differences under 50% off and 85% right in sign). RPBE met it. Trends between faces are barely tested. No measured case had a halogen, a precursor or a large ligand, or was on Mo or a silicide. That check is of clean faces. Among spectators only two values were checked, water's binding among O on Ru and CO's barrier to burning among O on Rh (with 0.44 of a layer, against the measured 0.5), and the mean absolute error was 0.18 eV (20% of the mean size) in rev-vdW-DF2, 0.33 (37%) in r²SCAN+rVV10, 0.18 (21%) in optB88-vdW and 0.27 (30%) in RPBE. These are too few for a pass."], "members": [{"member": "none", "rev-vdW-DF2": 1.32, "r²SCAN+rVV10": 1.32, "optB88-vdW": 1.31, "RPBE": 1.3}, {"member": "O*, 7 in the cell, or 6.2 a nm²", "note": "Its own record lists doubts.", "rev-vdW-DF2": 1.33, "r²SCAN+rVV10": 1.48, "optB88-vdW": 1.39, "RPBE": 1.4}], "agreement": {"margin": 0.05, "all methods but RPBE": {"on_each_member's_sign": {"agree": 2, "disagree": 0}, "on_each_pair's_order": {"agree": 0, "disagree": 0, "too_close_to_tell": 1}}, "all methods": {"on_each_member's_sign": {"agree": 2, "disagree": 0}, "on_each_pair's_order": {"agree": 0, "disagree": 0, "too_close_to_tell": 1}}, "r²SCAN+rVV10 against rev-vdW-DF2": {"on_each_member's_sign": {"agree": 2, "disagree": 0}, "on_each_pair's_order": {"agree": 0, "disagree": 0, "too_close_to_tell": 1}, "mean_difference": 0.075, "mean_absolute_difference_as_percent_of_the_mean_size": 5.7, "mean_absolute_difference_in_changes_between_members_as_percent_of_their_mean_size": null}, "optB88-vdW against rev-vdW-DF2": {"on_each_member's_sign": {"agree": 2, "disagree": 0}, "on_each_pair's_order": {"agree": 0, "disagree": 0, "too_close_to_tell": 1}, "mean_difference": 0.025, "mean_absolute_difference_as_percent_of_the_mean_size": 2.6, "mean_absolute_difference_in_changes_between_members_as_percent_of_their_mean_size": null}, "RPBE against rev-vdW-DF2": {"on_each_member's_sign": {"agree": 2, "disagree": 0}, "on_each_pair's_order": {"agree": 0, "disagree": 0, "too_close_to_tell": 1}, "mean_difference": 0.025, "mean_absolute_difference_as_percent_of_the_mean_size": 3.4, "mean_absolute_difference_in_changes_between_members_as_percent_of_their_mean_size": null}}}]}